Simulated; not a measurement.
{"step": "cyclo[C(CHC)CH(O)CHCCHCH]* + O* → cyclo[C(CHC)CH(O)CHCCCH]* + OH*", "face": "Ru(10-11)", "about": "Part of a network of reactions for the thermal atomic layer deposition of Ru on itself. The slab was cut from the crystal at rev-vdW-DF2's lattice (a = 2.711, c = 4.276 Å), and is 6.5 Å thick, with its lowest 50% of atoms held. In rev-vdW-DF2 its surface energy is 10% above that of the lowest face that was tried, (0001). In rev-vdW-DF2's tests of this slab with Cl, CO and an adatom, a finer k-mesh than the energies' moved an energy of adsorption by up to 0.02 eV (1.0%), a wider cell (where the site was the same) by 0.008 eV (0.4%), and more held layers by 0.09 eV (4.8%), where the percentages are of those energies' mean size.", "method": "Plane-wave PAW DFT in our DFT code. rev-vdW-DF2 made the structures and vibrations, from starts that learned potentials proposed, and r²SCAN+rVV10, optB88-vdW and RPBE are single points on those structures. optB88-vdW is close kin to rev-vdW-DF2, so their agreement shows little, and RPBE has no dispersion, so it binds large fragments too weakly. A star marks what is adsorbed. Each fragment is alone in its cell on a clean face, where a film that grows is crowded and rough. Energies are electronic, with no zero-point energy unless they say so. The slab is Ru96, with its lowest 48 atoms held, in a cell of 1.59 nm² by 22.5 Å, with a dipole correction. Its k-mesh is 2×2 shifted for structures and 2×2 shifted for energies, which are extrapolated from a Gaussian smearing of 0.2 eV. Each energy had a search for lower electronic states. rev-vdW-DF2's also tested for a magnet, and the other methods have spin only where it found one. Wavenumbers are with the slab held still, so by the reduced mass the stretch of a bond to one of its atoms is too low, by up to about half where that atom is much the lighter. Reactants and products are each at their lowest found, and apart, from runs that aren't among those timed here. Atoms count as bonded within 1.22 times the sum of their covalent radii plus 0.1 Å, and hollows of different stacking aren't told apart.", "search": "The learned potential PET-MAD began 18 scans and 40 guesses with the bonds half made, and refined the lowest, which it also tried at 24 other places. Another learned potential climbed from 32 copies of the lowest tops. DFT tried 4 of the lowest paths, and a lower one may exist. Moves between sites and conformers are taken to be faster than the step. One calculator jumped between all these structures, which is the likely cause of any warning on its trajectory's energy.", "known_errors": ["Against 15 barriers of small molecules on Ru, Rh, Ir and NiAl, derived from measurements (three are those of functionals that match molecular beams, one of them RPBE), the mean absolute error was 0.41 eV (46% of the mean size) in rev-vdW-DF2, 0.50 (55%) in r²SCAN+rVV10, 0.35 (39%) in optB88-vdW and 0.16 (18%) in RPBE. On average rev-vdW-DF2 put the 7 from the gas 0.56 eV (77%) too low, the 5 splittings on the surface 0.29 eV (31%) too low and the 3 recombinations 0.28 eV (22%) too high. In rev-vdW-DF2, 29 differences between them of over 0.2 eV (0.87 on average) were 58% off, and 86% had the right sign. So rev-vdW-DF2 missed our pass mark (0.2 eV and 25%, with differences under 50% off and 85% right in sign). RPBE met it. Trends between faces are barely tested. No measured case had a halogen, a precursor or a large ligand, or was on Mo or a silicide.", "A random 162 steps were searched again on PET-MAD alone, about three times as hard and from another seed. In rev-vdW-DF2 its top was over 0.1 eV lower (about 14% of a typical barrier) in 24, and that much higher in 11. Only 10 of the lower ones were converged saddles that lead to the products, and those were at most 0.5 eV lower.", "As a test of the program alone, VASP made r²SCAN+rVV10 single points on the same structures for 1099 steps of smaller fragments without spin. Its barriers differed from our DFT code's by a mean 0.004 eV (0.6% of their mean size), and by at most 0.03."], "outcome": "The top is a saddle that was converged on DFT's forces, with a negative curvature along its mode. DFT relaxations from its two sides gave the structures before and after it. Those could stop at 0.05 eV/Å, so either may be a shelf and no true minimum.", "top_above_the_reactants_eV": {"rev-vdW-DF2": 1.95, "r²SCAN+rVV10": 1.98, "optB88-vdW": 1.97, "RPBE": 2.05, "range": "0.10 eV, 5% of their mean size (0.03 eV without RPBE)"}, "reaction_energy_eV": {"rev-vdW-DF2": 0.6, "r²SCAN+rVV10": 0.57, "optB88-vdW": 0.61, "RPBE": 0.64, "range": "0.07 eV, 12% of their mean size (0.04 eV without RPBE)", "signs": "agree"}, "rates": {"about": "By transition-state theory, at kT/h over the highest in free energy of the top and the two sides, with no tunnelling, diffusion or count of equivalent paths. Where two fragments meet, a constant is per site, and is to be multiplied by both coverages. The adsorbate's atoms vibrate harmonically on a rigid slab, with imaginary modes and those under 50 cm⁻¹ raised to that, which understates the entropy of what is loosely bound.", "°C": [200, 300, 400], "forward": {"rev-vdW-DF2_zero_point_change_to_the_top_eV": -0.13, "rev-vdW-DF2_prefactor_over_the_top_at_300_°C_per_s": "7.6e+12", "log10_rate_constant_per_s": {"rev-vdW-DF2": [-6.6, -3.1, -0.7], "r²SCAN+rVV10": [-6.9, -3.4, -1.0], "optB88-vdW": [-6.8, -3.3, -0.9], "RPBE": [-7.6, -4.0, -1.4], "range": [1.0, 0.9, 0.7], "range_without_RPBE": [0.3, 0.3, 0.3]}}, "backward": {"rev-vdW-DF2_zero_point_change_to_the_top_eV": -0.11, "rev-vdW-DF2_prefactor_over_the_top_at_300_°C_per_s": "3.6e+12", "log10_rate_constant_per_s": {"rev-vdW-DF2": [-0.7, 1.6, 3.2], "r²SCAN+rVV10": [-1.4, 1.1, 2.8], "optB88-vdW": [-0.8, 1.5, 3.2], "RPBE": [-1.3, 1.1, 2.8], "range": [0.7, 0.5, 0.4], "range_without_RPBE": [0.7, 0.5, 0.4]}}}, "in_rev-vdW-DF2": {"apart": {"cyclo[C(CHC)CH(O)CHCCHCH]*": "C to 4 Ru; C to 1 Ru (×4); C to 2 Ru (×2); O to 1 Ru", "O*": "O to 3 Ru", "cyclo[C(CHC)CH(O)CHCCCH]*": "C to 4 Ru; C to 1 Ru (×4); C to 2 Ru (×2); O to 1 Ru", "OH*": "O to 3 Ru"}, "along_the_path": {"before": {"eV_against_the_top_on_the_structures_mesh": -1.18, "parting_C7–H8_Å": 1.09, "forming_H8–O15_Å": 2.56, "bonded": "C to 4 Ru; C to 1 Ru (×5); C to 2 Ru; O to 2 Ru (×2)"}, "top": {"eV_against_the_top_on_the_structures_mesh": 0.0, "parting_C7–H8_Å": 1.48, "forming_H8–O15_Å": 1.19, "bonded": "C to 4 Ru; C to 1 Ru (×5); C to 2 Ru; O to 2 Ru (×2)"}, "after": {"eV_against_the_top_on_the_structures_mesh": -0.26, "parting_C7–H8_Å": 2.23, "forming_H8–O15_Å": 0.99, "bonded": "C to 4 Ru; C to 1 Ru (×5); C to 3 Ru; O to 2 Ru (×2)"}}, "at_the_top": {"bonds_to_the_slab_Å": {"C1–Ru(s)": [2.04, 2.06, 2.27, 2.35], "C2–Ru(s)": [2.26], "C4–Ru(s)": [2.18], "C5–Ru(s)": [2.27], "C7–Ru(s)": [2.07], "C9–Ru(s)": [2.06, 2.27], "C10–Ru(s)": [2.15], "O14–Ru(s)": [2.1, 2.13], "O15–Ru(s)": [1.99, 2.04]}, "own_bonds_Å": {"C1–C2": 1.43, "C2–C4": 1.46, "C4–C5": 1.49, "C5–C7": 1.43, "C7–C9": 1.43, "C9–C10": 1.44, "C4–C12": 1.53, "C10–C12": 1.53, "C12–O14": 1.46, "H8–O15": 1.19}, "bader_charge_e": -2.25, "bader_charges_e": {"C1": -0.52, "C2": -0.1, "C4": -0.1, "C5": -0.11, "C7": -0.29, "C9": -0.26, "C10": -0.13, "C12": 0.47, "O14": -0.94, "O15": -0.91}, "work_function_eV": {"clean": 5.2, "with_it": 4.89}, "d_band_centre_of_the_bonded_atoms_when_clean_eV": -1.37, "largest_move_of_a_slab_atom_Å": 0.24, "wavenumbers_cm-1": "1396i 161 187 231 282 319 334 342 387 401 407 437 452 458 491 503 515 565 585 619 634 737 763 800 828 849 892 917 986 1059 1096 1147 1152 1188 1199 1231 1263 1296 1314 1329 1468 2852 2952 3015 3024", "structure_Å": "C1 0.00 0.00 0.97; C2 1.08 -0.41 1.81; H3 1.08 -1.41 2.26; C4 2.30 0.39 1.92; C5 3.57 -0.36 2.16; H6 3.50 -1.35 2.62; C7 4.83 0.30 2.01; H8 6.30 0.17 1.96; C9 4.78 1.67 1.59; C10 3.63 2.50 1.82; H11 3.77 3.53 2.16; C12 2.30 1.88 2.25; H13 2.13 2.00 3.34; O14 1.22 2.63 1.63; O15 7.27 0.69 1.48; Ru(s) 1.94 0.10 -0.21; Ru(s) 0.19 -1.98 -0.27; Ru(s) -0.06 1.85 0.12; Ru(s) -1.83 -0.29 0.08; Ru(s) 4.49 -0.37 0.08; Ru(s) 3.70 2.26 -0.31; Ru(s) 6.29 1.94 0.21; Ru(s) 1.68 3.94 0.06; Ru(s) 8.26 0.16 -0.16"}}, "notes": ["Whatever has over nine atoms other than H is in a wider cell than the rest. Each energy is taken against its own cell's clean slab."], "run_times": ["a search for a fragment's poses with the learned potential PET-MAD (110 atoms): 1,254 s on 16 vCPUs (Intel Xeon).", "a search for a step's saddles with the learned potential PET-MAD (111 atoms): 1,375 s on 16 vCPUs (AMD EPYC).", "rev-vdW-DF2 search for a saddle and its ends in our DFT code, with the learned potential PET-MAD choosing the steps, 2 runs (111 atoms): 1,817 to 2,076 s each on 16 vCPUs (Intel Xeon).", "rev-vdW-DF2 relaxation of a slab in our DFT code (96 atoms): 107 s on 16 vCPUs (Intel Xeon).", "rev-vdW-DF2 single point on a slab in our DFT code, with a search for lower electronic states, 3 runs (96 to 111 atoms): 80 to 1,885 s each on 16 vCPUs (Intel Xeon).", "r²SCAN+rVV10 single point on a slab in our DFT code, with a search for lower electronic states, 2 runs (96 to 111 atoms): 357 to 394 s each on 16 vCPUs (Intel Xeon).", "optB88-vdW single point on a slab in our DFT code, with a search for lower electronic states, 2 runs (96 to 111 atoms): 49 to 74 s each on 16 vCPUs (AMD EPYC).", "RPBE single point on a slab in our DFT code, with a search for lower electronic states, 2 runs (96 to 111 atoms): 49 to 53 s each on 16 vCPUs (AMD EPYC, Intel Xeon).", "searches for saddles and their ends with a learned potential, and not DFT (111 atoms): 18 s on one shared H100.", "rev-vdW-DF2 force constants of an adsorbate by finite differences in our DFT code, 3 runs (111 atoms): 1,205 to 1,427 s each on 16 vCPUs (AMD EPYC, Intel Xeon)."]}